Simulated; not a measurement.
{"formula": "CaV2O6", "space_group": "C222", "property": "relaxed structure and formation energy", "method": {"name": "r²SCAN", "program": "dft", "known_error": "On oxides and halides in our tests, it missed measured formation enthalpies by 0.07 eV per atom and volumes by 1% on average. Its competing phases and elements may have used any of our builds. Put on one zero, their energies agreed within 0.13 meV per atom in nine of ten, but about one magnetic run in fifty ended in another state."}, "notes": ["A learned potential took the relaxation's first steps, and DFT finished it. No distortion of lower symmetry was looked for, except any that an order of spins or orbitals brings, so the crystal may be unstable against one.", "The hull is built from a list of measured and predicted phases of these elements, in the same method. Most of those were relaxed by a learned potential and then loosely by DFT, which in a few left the potential's cell as it was.", "In our tests the cohesive energies of 22 transition metals missed by 0.4 eV per atom on average, and a compound carries its elements' errors in proportion.", "A label such as Ca1 counts that element's sites, in the structure's order.", "The formation energy is relative to fcc Ca, bcc V and O₂ molecules.", "In our tests on thirteen oxides of pentavalent V, the gap in r²SCAN was from 13% narrower than the measured one to 30% wider, and more often wider."], "values": {"formation_energy_eV_per_atom": -2.776, "energy_above_hull_meV_per_atom": 40, "cohesive_energy_eV_per_atom": 5.94, "band_gap_eV": 2.9, "gap_is_direct": true, "least_direct_gap_eV": 2.9, "density_g_per_cm3": 3.22, "volume_Å3_per_atom": 13.62, "magnetic_order": "none", "dimensions_of_bonding": 3, "is_polar": false, "nearest_neighbours_Å": {"V–O": 1.63, "Ca–O": 2.37}, "neighbours": {"Ca1": "8 O at 2.47 Å", "Ca2": "8 O (6 at 2.37 to 2.50 and 2 at 3.05 Å) [2 more O at 3.60 Å]", "V1 and V2": "4 O at 1.63 to 1.81 Å [VO₄ tetrahedron, uneven bonds, angles 101 to 114°]", "O1": "2 V at 1.76 Å (168° apart)", "O2": "1 V at 1.64 Å and 1 Ca at 2.37 Å", "O3": "1 V at 1.63 Å and 2 Ca at 2.47 and 3.05 Å", "O4": "1 V at 1.66 Å and 2 Ca at 2.46 and 2.50 Å", "O5": "2 V at 1.81 Å (145° apart) and 1 Ca at 2.47 Å"}, "shortest_distances_of_other_pairs_Å": {"Ca–V": 3.17, "V–V": 3.45}, "lowest_mixture_of_other_formulas": [{"formula": "Ca2V2O7", "space_group": "P-1", "share_of_atoms": 0.611, "formation_energy_eV_per_atom": -3.016, "structure_is_from": "the Materials Project"}, {"formula": "V2O5", "space_group": "P4/n", "share_of_atoms": 0.389, "formation_energy_eV_per_atom": -2.478, "structure_is_from": "our own calculations"}], "energy_above_that_mixture_meV_per_atom": 30}, "measured": ["Measured on CaV2O6 (C2/m): formation enthalpy -2330 kJ/mol, or -2.683 eV/atom (298 K).", "Measured on CaV2O6 (C2/m): formation enthalpy -2329 kJ/mol (298 K, Kubaschewski's thermochemical tables).", "Measured on Ca(VO3)2 (C2/m): formation enthalpy -2329.3 kJ/mol, or -2.6824 eV/atom (single crystal, 298 K)."], "structure": {"cell": {"a": 7.894, "b": 12.336, "c": 7.554}, "sites": [["Ca", "2a", 0, 0, 0], ["Ca", "4h", 0, 0.2094, 0.5], ["V", "4k", 0.25, 0.25, 0.9174], ["V", "8l", 0.197, 0.4356, 0.2547], ["O", "4j", 0, 0.5, 0.2295], ["O", "8l", 0.0798, 0.2561, 0.7929], ["O", "8l", 0.1575, 0.0284, 0.7213], ["O", "8l", 0.2059, 0.352, 0.4263], ["O", "8l", 0.2315, 0.1304, 0.0548]], "relaxed_in": "r²SCAN", "before_relaxation": {"source": "a guess, made by putting other elements into another crystal's structure, and relaxing or resizing it with learned potentials", "space_group": "C222", "cell": {"a": 7.936, "b": 12.509, "c": 7.617}, "sites": [["Ca", "2a", 0, 0, 0], ["Ca", "4h", 0, 0.2159, 0.5], ["V", "4k", 0.25, 0.25, 0.9155], ["V", "8l", 0.1956, 0.4345, 0.2516], ["O", "4j", 0, 0.5, 0.2268], ["O", "8l", 0.0789, 0.2521, 0.7916], ["O", "8l", 0.1578, 0.0266, 0.7277], ["O", "8l", 0.2083, 0.3533, 0.4255], ["O", "8l", 0.2374, 0.1317, 0.0518]]}}, "notes_on_the_results": {"notes": ["Through its 8 O, Ca1 shares edges with 4 V, and corners with 4 Ca and 4 V. Through its 8 O, Ca2 shares edges with 2 Ca, and corners with 2 Ca and 8 V. Through its 4 O, V1 shares corners with 4 Ca and 2 V (V–O–V 145°). Through its 4 O, V2 shares an edge with 1 Ca, and corners with 3 Ca and 2 V (V–O–V 145 to 168°).", "The crystal lies 40 meV per atom above another structure of this formula, one from the Materials Project in space group C2/m. That structure has a formation energy of −2.817 eV per atom and 14.1 Å³ per atom, and is listed with 9 atoms in its primitive cell. On its own mesh of k-points, that structure's gap is 3.2 eV in r²SCAN.", "The V₂O₅ in the mixture lies 12 meV per atom below a measured form, which is in space group Pmmn (COD 2020756).", "The relaxed crystal is itself among the listed phases, one built by analogy with a form of BaV₂O₆.", "No moments survive from a start with parallel spins.", "The band gap is direct, at the zone-boundary point k = (0, 1, 0.5). Here k is in the reciprocal axes of the conventional cell."]}, "run_times": {"relaxation_and_ground_state": ["The learned potential PET-OMat, first guess at the structure, which DFT may not use (27 atoms): 15 s on 4 vCPUs (AMD EPYC).", "r²SCAN single point (27 atoms, 3×3×3 k-mesh, spin-polarised): 34 s on 4 vCPUs (AMD EPYC).", "r²SCAN single point (27 atoms, 5×5×5 k-mesh): 13 s on 16 vCPUs (AMD EPYC).", "r²SCAN relaxation (27 atoms, 3×3×3 k-mesh, 7 steps): 14 s on 16 vCPUs (AMD EPYC).", "r²SCAN single point with band energies, 2 runs (27 atoms, 36 k-points): 15 s (bands at 23 k-points) and 20 s (bands at 52 k-points) on 16 vCPUs (AMD EPYC).", "r²SCAN single point with band energies (27 atoms, 36 k-points, bands at 7 k-points): 27 s on 4 vCPUs (AMD EPYC).", "Together these used 22 vCPU-minutes."]}}